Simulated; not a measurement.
{"formula": "Ti5NbAl4", "space_group": "P4/mmm", "property": "electric field gradients and quadrupole couplings", "method": {"name": "r²SCAN", "program": "dft", "known_error": "In our tests on 74 crystals, none a known magnet or with a U, 83 quadrupole couplings lay typically 10% from the measured ones, but small ones can be far off, and in four salts with nearly degenerate d orbitals Fe's Mössbauer splittings were mostly 1.6 to 3 times too large."}, "notes": ["The gradients are for atoms at rest. Vzz is the tensor's principal value of largest size. A coupling is the size of eQVzz/h, for the isotope's tabulated quadrupole moment Q (Stone, IAEA, INDC(NDS)-0833, 2021). A site's number counts its element's sites in the structure's order.", "The gradients are those of the magnetic state, whose order, uneven filling of the orbitals or slight distortion can give a site a gradient or an asymmetry that the structure's symmetry forbids. Where it makes a site's atoms differ, the largest is given. An NQR line leaves out the hyperfine field of that order, which would split it.", "The remaining notes are on the crystal's structure and ground state.", "r²SCAN can give a metal moments that are too large, or that the real one lacks, and can choose the wrong order."], "caution": "Some of these results are doubtful; see the notes after them.", "structure": {"cell": {"a": 3.333, "c": 14.852}, "sites": [["Ti", "1a", 0, 0, 0], ["Ti", "2g", 0, 0, 0.1952], ["Ti", "2g", 0, 0, 0.398], ["Nb", "1d", 0.5, 0.5, 0.5], ["Al", "2h", 0.5, 0.5, 0.0976], ["Al", "2h", 0.5, 0.5, 0.2967]], "relaxed_in": "r²SCAN", "starting_structure": "a calculated one from the Alexandria database"}, "values": {"sites": {"Ti1": {"Vzz_1e21_V_per_m2": -1.63, "asymmetry": 0.0, "isotope": "49Ti", "quadrupole_coupling_size_MHz": 9.71, "highest_NQR_line_MHz": 2.08}, "Ti2": {"Vzz_1e21_V_per_m2": -1.25, "asymmetry": 0.0, "isotope": "49Ti", "quadrupole_coupling_size_MHz": 7.47, "highest_NQR_line_MHz": 1.6}, "Ti3": {"Vzz_1e21_V_per_m2": 0.46, "asymmetry": 0.0, "isotope": "49Ti", "quadrupole_coupling_size_MHz": 2.72, "highest_NQR_line_MHz": 0.583}, "Nb": {"Vzz_1e21_V_per_m2": 2.55, "asymmetry": 0.0, "isotope": "93Nb", "quadrupole_coupling_size_MHz": 19.7, "highest_NQR_line_MHz": 3.28}, "Al1": {"Vzz_1e21_V_per_m2": 0.15, "asymmetry": 0.0, "Vzz_axis": "along c (towards a neighbouring Al)", "isotope": "27Al", "quadrupole_coupling_size_MHz": 0.542, "highest_NQR_line_MHz": 0.163}, "Al2": {"Vzz_1e21_V_per_m2": -0.91, "asymmetry": 0.0, "Vzz_axis": "along c (along its bonds to Al and Nb)", "isotope": "27Al", "quadrupole_coupling_size_MHz": 3.24, "highest_NQR_line_MHz": 0.971}}}, "ground_state": {"method": "r²SCAN", "program": "dft", "energy_above_hull_meV_per_atom": 92, "magnetic_order": "ferrimagnetic"}, "notes_on_the_results": {"notes": ["By Löwdin's projections, Al1's p orbital along the axis of Vzz holds 0.80 electrons, and the two across it 0.85 each on average; Al2's p orbital along the axis of Vzz holds 0.88 electrons, and the two across it 0.84 each on average. These counts move charge from anions to cations, so they compare only between sites with like neighbours, and to about 0.03 electron. In our tests an imbalance of under 0.2 electron followed the gradient poorly.", "At Ti1, Ti2, Ti3 and Nb, a coarser mesh of k-points may change the gradient by up to a quarter, or by 0.04 × 10²¹ V/m² where it is small."]}, "run_times": {"this_property": ["r²SCAN single point with electric field gradients, 2 runs (10 atoms, spin-polarised): 43 s (1,176 k-points) and 3.5 min (2,312 k-points) on 16 vCPUs (Intel Xeon).", "r²SCAN single point (10 atoms, 512 k-points, spin-polarised): 92 s on 4 vCPUs (Intel Xeon).", "Together these used 74 vCPU-minutes."]}}